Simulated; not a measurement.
{"formula": "Ti4Ni3Rh", "space_group": "R-3m", "property": "orbital make-up of the electronic states", "method": {"name": "r²SCAN, with Löwdin's projections of the states", "program": "our DFT code", "known_error": "In our tests on 61 crystals, our DFT code and VASP agreed within 0.05 eV on a centre and 1 point on a share nine times in ten, but another choice of orbitals often changes a share by 10 to 60% of itself, and typically moves a centre by 0.1 eV, or by 0.3 for an early metal's d and 0.7 for a metal's p."}, "notes": ["Our DFT code projects the states on free atoms' orbitals, made orthogonal by Löwdin's method, and our own script averages over energy, so counts and shares are approximate.", "A shell's centre is the mean energy of the middle 80% of its filled states, over all its element's atoms, and its marks are the means around their 10% and 90% points. Its count includes its share of the bonds, so a formally empty shell has one too.", "Energies are from the Fermi level, and states are counted down to −12 eV, or −17 for Ti 3d. A shell may have gaps between its marks, so its centre is a mean and needn't be a level. Weight in a distant band can pull a mark far out, and the centre too.", "Densities of states are of both spins, and are converged to about 5%, except beside narrow peaks and in dips. Those at the Fermi level are averaged over about 0.1 eV, so beside a steep edge they take in its tail.", "The rest of the states lies in shells that aren't named, such as most elements' outer s, or in no orbital, as between the atoms. Most metals' empty p shells aren't projected on, so their neighbours' counts and shares take in part of that weight.", "The remaining notes are on the crystal's structure and ground state.", "r²SCAN can give a metal moments that are too large, or that the real one lacks, and can choose the wrong order."], "caution": "The crystal's structure or ground state is in some doubt; see the notes after the results.", "values": {"filled_shells": {"Ti 3d": {"electrons_per_atom": 2.9, "centre_eV": -2.32, "lower_mark_eV": -4.4, "upper_mark_eV": -0.3}, "Ni 3d": {"electrons_per_atom": 8.8, "centre_eV": -2.46, "lower_mark_eV": -3.6, "upper_mark_eV": -1.1}, "Rh 4d": {"electrons_per_atom": 8.3, "centre_eV": -3.6, "lower_mark_eV": -4.8, "upper_mark_eV": -1.8}}, "states_at_the_fermi_level_per_eV_per_atom": 1.07, "mean_states_per_eV_per_atom_in_ranges_from_the_fermi_level": {"−1.5 to 0 eV": 0.72, "−0.3 to 0 eV": 1.03, "0 to 0.3 eV": 1.05, "0 to 1.5 eV": 1.33}, "shares_at_the_fermi_level_percent": {"Ti 3d": 59, "Ni 3d": 26, "Rh 4d": 3, "the rest": 12}, "states_at_the_fermi_level_per_eV_per_atom_of_its_element": {"Ti 3d": 1.26, "Ni 3d": 0.75, "Rh 4d": 0.26}}, "structure": {"cell": {"a": 4.256, "c": 21.025}, "sites": [["Ti", "6c", 0, 0, 0.1198], ["Ti", "6c", 0, 0, 0.3698], ["Ni", "3a", 0, 0, 0], ["Ni", "6c", 0, 0, 0.2408], ["Rh", "3b", 0, 0, 0.5]], "relaxed_in": "r²SCAN", "starting_structure": "a calculated one from the Alexandria database"}, "ground_state": {"method": "r²SCAN", "program": "our DFT code", "energy_above_hull_meV_per_atom": 64, "magnetic_order": "ferromagnetic", "kind_of_order_is_decided_in_this_method": false}, "notes_on_the_results": {"notes": ["Within 1.5 eV of the Fermi level the density of states, per eV and atom and averaged over about 0.1 eV, is highest (1.68) at +0.95 eV. Within 1.5 eV of the Fermi level it is lowest (0.37) at −1.15 eV.", "The remaining notes are on the crystal's structure and ground state.", "The magnetic order is undecided, since the lowest states are too close to rank with confidence."]}, "run_times": {"this_property": ["Our DFT code, r²SCAN single point with density of states (8 atoms, 10×10×10 k-mesh, 18×18×18 k-mesh for the density of states, spin-polarised): 3.3 min on 16 vCPUs (AMD EPYC)."]}}